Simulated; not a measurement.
{"formula": "LaC2IO6", "space_group": "C2/c", "property": "phonon spectrum", "method": {"name": "harmonic phonons by finite displacements in r²SCAN", "program": "The DFT code for the forces and phonopy 4.13 for the interpolation, with our own scripts for the force constants and sums", "known_error": "In our tests of r²SCAN on insulators without moments, the highest optical frequency at Γ, without any longitudinal shift, was typically 1.3% from the measured one (91 crystals) and the entropy at 298 K 1.2% (62), with nine in ten within about 6 and 4%, but one soft polar mode was 30% too low."}, "notes": ["The force constants are from frozen waves at 6 distinct wavevectors, on a superlattice that is at least 13 Å across.", "The LO–TO splitting is from Born charges and ε∞ found by perturbation theory with r²SCAN.", "The optical frequencies at Γ are without the shift of the longitudinal modes.", "The sums over the modes are given whether or not the crystal survives to each temperature, and leave out anharmonicity and thermal expansion.", "An instability between the calculated wavevectors could be missed, as could a weak one to a uniform strain.", "The Debye temperature is that of a Debye spectrum with the same mean frequency, and can lie far from the usual one, which rests on the sound waves.", "Wavevectors q are in the reciprocal axes of the conventional cell.", "The values leave out spin–orbit coupling.", "The remaining notes are on the crystal's structure and ground state.", "The gap in r²SCAN is typically 20 to 30% too narrow, by our tests.", "With spin–orbit coupling a gap in r²SCAN is usually too narrow, so it needn't be nearer the real one than the gap without."], "caution": "Some of these results are doubtful; see the notes after them.", "values": {"has_imaginary_modes": false, "highest_frequency_cm-1": 1683, "optical_frequencies_at_gamma_cm-1": [60, 65, 66, 73, 88, 90, 100, 134, 139, 143, 144, 144, 146, 148, 151, 166, 169, 173, 175, 184, 188, 188, 199, 200, 205, 227, 228, 231, 232, 276, 279, 346, 347, 666, 666, 674, 674, 752, 753, 753, 760, 782, 782, 785, 785, 1086, 1087, 1096, 1097, 1287, 1322, 1350, 1358, 1544, 1562, 1568, 1584], "highest_longitudinal_frequency_at_gamma_cm-1": 1652, "frequencies_at_zone_boundary_cm-1": {"q = (1/2, 1/2, 1/2)": [30, 46, 73, 78, 79, 83, 84, 90, 116, 123, 128, 130, 138, 140, 144, 149, 153, 163, 165, 171, 175, 178, 184, 190, 194, 198, 199, 216, 227, 230, 234, 261, 306, 316, 336, 338, 666, 669, 671, 673, 747, 750, 755, 758, 781, 783, 787, 792, 1086, 1092, 1095, 1096, 1307, 1331, 1347, 1358, 1549, 1567, 1598, 1621], "q = (1/2, 1/2, 0)": [34, 40, 73, 76, 81, 84, 90, 97, 105, 113, 119, 135, 139, 144, 144, 152, 156, 158, 170, 171, 180, 180, 188, 189, 192, 201, 207, 208, 224, 227, 243, 257, 283, 328, 342, 345, 666, 670, 671, 673, 747, 747, 755, 761, 781, 784, 788, 791, 1088, 1088, 1094, 1098, 1306, 1311, 1343, 1376, 1546, 1563, 1587, 1627], "q = (0, 0, 1/2)": [39, 39, 50, 50, 57, 57, 76, 76, 94, 94, 134, 134, 140, 140, 150, 150, 156, 156, 173, 173, 177, 177, 189, 189, 194, 194, 204, 204, 227, 227, 232, 232, 280, 280, 352, 352, 667, 667, 672, 672, 750, 750, 762, 762, 781, 781, 787, 787, 1088, 1088, 1098, 1098, 1300, 1300, 1395, 1395, 1568, 1568, 1574, 1574], "q = (1, 0, 0)": [54, 73, 79, 80, 82, 83, 97, 98, 122, 130, 130, 130, 135, 140, 144, 145, 161, 165, 171, 172, 177, 186, 186, 195, 199, 199, 204, 209, 227, 234, 254, 274, 282, 289, 339, 359, 669, 670, 670, 671, 747, 749, 749, 752, 783, 784, 791, 794, 1085, 1090, 1096, 1098, 1287, 1324, 1345, 1365, 1532, 1547, 1601, 1683], "q = (1, 0, 1/2)": [70, 70, 79, 79, 83, 83, 98, 98, 129, 129, 133, 133, 141, 141, 148, 148, 157, 157, 173, 173, 178, 178, 184, 184, 198, 198, 210, 210, 228, 228, 256, 256, 294, 294, 351, 351, 670, 670, 670, 670, 747, 747, 752, 752, 782, 782, 794, 794, 1088, 1088, 1096, 1096, 1299, 1299, 1358, 1358, 1553, 1553, 1624, 1624]}, "dispersion_cm-1": {"(ζ, 0, 0)": {"ζ = 0": [0, 0, 0, 60, 66, 67, 73, 88, 90, 100, 139, 142, 144, 144, 145, 146, 148, 154, 166, 169, 173, 184, 188, 188, 199, 200, 205, 209, 227, 228, 231, 235, 279, 346, 347, 358, 666, 666, 673, 674, 752, 753, 753, 760, 783, 785, 785, 787, 1087, 1088, 1096, 1097, 1322, 1328, 1350, 1358, 1562, 1568, 1582, 1584], "ζ = 1/2*": [56, 57, 65, 82, 82, 84, 92, 94, 107, 108, 114, 134, 137, 139, 140, 152, 154, 161, 163, 170, 179, 186, 189, 190, 191, 201, 205, 211, 226, 232, 233, 260, 278, 317, 337, 362, 666, 668, 673, 673, 748, 748, 753, 760, 783, 783, 789, 789, 1087, 1089, 1095, 1098, 1301, 1313, 1345, 1378, 1542, 1555, 1595, 1629], "ζ = 1": [54, 73, 79, 80, 82, 83, 97, 98, 122, 130, 130, 130, 135, 140, 144, 145, 161, 165, 171, 172, 177, 186, 186, 195, 199, 199, 204, 209, 227, 234, 254, 274, 282, 289, 339, 359, 669, 670, 670, 671, 747, 749, 749, 752, 783, 784, 791, 794, 1085, 1090, 1096, 1098, 1287, 1324, 1345, 1365, 1532, 1547, 1601, 1683]}, "(0, ζ, 0)": {"ζ = 0": [0, 0, 0, 60, 65, 66, 80, 88, 90, 100, 134, 139, 143, 144, 146, 148, 149, 151, 166, 171, 173, 175, 188, 189, 193, 199, 200, 207, 227, 228, 232, 276, 279, 297, 346, 352, 666, 666, 673, 674, 752, 753, 753, 764, 782, 783, 785, 792, 1086, 1087, 1096, 1097, 1287, 1322, 1350, 1358, 1544, 1562, 1568, 1652], "ζ = 1/2*": [40, 56, 62, 74, 75, 83, 94, 98, 102, 112, 132, 134, 138, 138, 145, 151, 155, 159, 163, 174, 175, 180, 187, 189, 193, 199, 205, 210, 227, 235, 244, 274, 283, 290, 344, 359, 667, 668, 671, 672, 749, 750, 752, 759, 782, 785, 786, 793, 1085, 1089, 1096, 1097, 1293, 1320, 1346, 1366, 1534, 1560, 1581, 1666], "ζ = 1": [54, 73, 79, 80, 82, 83, 97, 98, 122, 130, 130, 130, 135, 140, 144, 145, 161, 165, 171, 172, 177, 186, 186, 195, 199, 199, 204, 209, 227, 234, 254, 274, 282, 289, 339, 359, 669, 670, 670, 671, 747, 749, 749, 752, 783, 784, 791, 794, 1085, 1090, 1096, 1098, 1287, 1324, 1345, 1365, 1532, 1547, 1601, 1683]}, "(0, 0, ζ)": {"ζ = 0": [0, 0, 0, 60, 65, 66, 73, 88, 90, 100, 139, 142, 144, 144, 146, 148, 151, 153, 166, 169, 173, 184, 184, 188, 197, 199, 200, 205, 227, 228, 231, 241, 279, 346, 347, 378, 666, 666, 673, 674, 752, 753, 753, 760, 782, 783, 785, 785, 1087, 1091, 1096, 1097, 1322, 1350, 1358, 1421, 1544, 1562, 1568, 1584], "ζ = 1/4*": [17, 18, 44, 54, 72, 74, 85, 86, 91, 104, 112, 135, 139, 143, 147, 149, 153, 157, 167, 173, 174, 182, 185, 190, 191, 195, 203, 204, 223, 229, 236, 241, 283, 315, 337, 372, 665, 666, 673, 674, 750, 752, 758, 762, 781, 783, 784, 787, 1087, 1093, 1094, 1097, 1301, 1332, 1370, 1416, 1557, 1563, 1573, 1581], "ζ = 1/2": [39, 39, 50, 50, 57, 57, 76, 76, 94, 94, 134, 134, 140, 140, 150, 150, 156, 156, 173, 173, 177, 177, 189, 189, 194, 194, 204, 204, 227, 227, 232, 232, 280, 280, 352, 352, 667, 667, 672, 672, 750, 750, 762, 762, 781, 781, 787, 787, 1088, 1088, 1098, 1098, 1300, 1300, 1395, 1395, 1568, 1568, 1574, 1574]}}, "density_of_states": {"bin_width_cm-1": 100, "percent_of_modes": [13, 29, 13, 5, 0, 0, 7, 13, 0, 0, 7, 0, 1, 6, 0, 5, 2]}, "mean_frequency_cm-1": 516, "mean_frequency_by_element_cm-1": {"La": 128, "C": 989, "I": 106, "O": 491}, "debye_temperature_of_the_mean_frequency_K": 989, "widest_gap_cm-1": 290, "branch_groups": [{"branches": 28, "range_cm-1": [0, 216], "kinetic_energy_percent": {"O": 55, "I": 20, "La": 20}}, {"branches": 8, "range_cm-1": [222, 379], "kinetic_energy_percent": {"O": 79, "C": 12}}, {"branches": 4, "range_cm-1": [665, 675], "kinetic_energy_percent": {"O": 92}}, {"branches": 4, "range_cm-1": [746, 764], "kinetic_energy_percent": {"O": 82, "C": 17}}, {"branches": 4, "range_cm-1": [781, 795], "kinetic_energy_percent": {"C": 70, "O": 30}}, {"branches": 4, "range_cm-1": [1085, 1099], "kinetic_energy_percent": {"O": 94}}, {"branches": 4, "range_cm-1": [1287, 1421], "kinetic_energy_percent": {"C": 69, "O": 31}}, {"branches": 4, "range_cm-1": [1531, 1683], "kinetic_energy_percent": {"C": 72, "O": 28}}], "zero_point_energy_meV_per_atom": 95.9, "vibrational_free_energy_meV_per_atom": {"50 K": 96, "100 K": 93, "200 K": 82, "298 K": 63, "600 K": -25, "1000 K": -191}, "vibrational_entropy_J_per_K_mol_atoms": {"50 K": 2.2, "100 K": 6.9, "200 K": 15.1, "298 K": 21.1, "600 K": 34.1, "1000 K": 45.4}, "isochoric_heat_capacity_J_per_K_mol_atoms": {"50 K": 4.3, "100 K": 9.5, "200 K": 13.8, "298 K": 16.4, "600 K": 20.9, "1000 K": 23.1}, "isochoric_specific_heat_at_298_K_J_per_g_K": 0.424, "mean_on_site_force_constant_N_per_m": {"La": 174, "C": 870, "I": 118, "O": 385}, "rms_displacement_along_one_axis_at_298_K_Å": null, "rms_displacement_along_one_axis_at_0_K_Å": null, "rms_displacement_by_axis_at_298_K_Å": null}, "structure": {"cell": {"a": 9.714, "b": 9.405, "c": 7.98, "beta": 123.68}, "sites": [["La", "4e", 0, 0.074, 0.25], ["C", "8f", 0.2429, 0.3588, 0.2203], ["I", "4e", 0, 0.6038, 0.25], ["O", "8f", 0.1331, 0.0873, 0.6171], ["O", "8f", 0.1503, 0.2653, 0.2163], ["O", "8f", 0.2272, 0.4124, 0.0578]], "relaxed_in": "r²SCAN", "starting_structure": "a calculated one from the Alexandria database"}, "ground_state": {"method": "r²SCAN", "program": "dft", "energy_above_hull_meV_per_atom": 51, "magnetic_order": "none"}, "notes_on_the_results": {"notes": ["No mode is imaginary at the wavevectors that were calculated. Between them the interpolation dips to 5i cm⁻¹ in a few modes, which is probably its own error.", "The zone's boundary is listed only where a wave doubles the cell. The softest mode there has 56% of its kinetic energy on La, 23% on O and 16% on I.", "The displacements are unsettled and may be far off, and the sums at 50 to 200 K are less sure than the rest, since they rest on the longest waves, which the interpolation makes too soft.", "The dispersion's lines are in the reciprocal axes of the conventional cell, and run from Γ up to the wave that doubles the primitive cell. A point with * is interpolated, which is least sure for the lowest branches, and can make a real mode imaginary. At ζ = 0 the longitudinal modes have their shift for that direction. Here the interpolation may well make the lowest modes too soft."]}, "run_times": {"this_property": ["r²SCAN single point (20 atoms, 4×4×4 k-mesh): 12 s on 4 vCPUs (Intel Xeon).", "r²SCAN single point, 141 runs: from 6 s (20 atoms, 4×4×4 k-mesh) to 46 s (40 atoms, 32 k-points) on 16 vCPUs, summing to 41 min.", "r²SCAN DFPT permittivity and Born charges with their ground state (20 atoms, 32 k-points, further k-points of its own for the field's response): 19 s on 16 vCPUs (AMD EPYC).", "phonopy, phonon spectrum and thermal properties from given force constants (20 atoms): 14 s on 4 vCPUs (Intel Xeon).", "phonopy, phonon density of states from given force constants (20 atoms): 4 s on 4 vCPUs (Intel Xeon).", "phonopy, phonon dispersion from given force constants (20 atoms): 1 s on 4 vCPUs (Intel Xeon).", "Together these used 11 vCPU-hours."]}}